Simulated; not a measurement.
{"step": "SiH2Cl2* → SiHCl2* + H*", "covered_by": "Si*, 20 in the cell, or 12.6 a nm²", "face": "MnP-type RhSi(011)", "about": "Part of a network of reactions for the thermal atomic layer deposition of RhSi on itself. The slab was cut from the crystal at rev-vdW-DF2's lattice (a = 5.570, b = 3.107, c = 6.393 Å), and is 7.0 Å thick, with its lowest 50% of atoms held and Si outermost. In rev-vdW-DF2 it had the lowest surface energy of 38 endings of 9 low-index faces that aren't polar, each in its smallest cell, at chemical potentials midway between those of the film's equilibria with its two neighbouring solids. In rev-vdW-DF2's tests of this slab with Cl, CO and an adatom, a finer k-mesh than the energies' moved an energy of adsorption by up to 0.02 eV (1.2%), and more held layers by 0.05 eV (3.8%), where the percentages are of those energies' mean size. The film is taken to be this form of the crystal, though it may grow in another, or be amorphous.", "method": "Plane-wave PAW DFT in our DFT code. rev-vdW-DF2 made the structures and vibrations, from starts that learned potentials proposed, and r²SCAN+rVV10, optB88-vdW and RPBE are single points on those structures. optB88-vdW is close kin to rev-vdW-DF2, so their agreement shows little. RPBE has no dispersion, so it binds large fragments too weakly, to the slab and to each other. A star marks what is adsorbed. Energies are electronic, with no zero-point energy unless they say so. PET-MAD ran with D3 dispersion. The slab is Rh48Si48, with its lowest 48 atoms held, in a cell of 1.58 nm² by 27.5 Å, with a dipole correction. Its k-mesh is 2×2 shifted for structures and 2×2 shifted for energies, which are extrapolated from a Gaussian smearing of 0.2 eV. Each energy had a search for lower electronic states. rev-vdW-DF2's also tested for a magnet, and the other methods have spin only where it found one. In a bond or a structure the slab's atoms are marked (s) and the layer's (l), and z is from the slab's highest atom under the layer alone. Atoms count as bonded within 1.22 times the sum of their covalent radii plus 0.1 Å, and hollows of different stacking aren't told apart. Wavenumbers are with the slab held still, so by the reduced mass the stretch of a bond to one of its atoms is too low, by up to about half where that atom is much the lighter. The layer is held still too, so the stretch of a heavy atom's bond to one of its light atoms can be several times too low. The layer serves as the surface. Its atoms stay near their places in the lowest arrangement found in which all touch the slab, and none of the slab's moves by over about 1.8 Å. Each energy is taken against that layer alone. Whatever the equation names is added to the whole layer. Whether such a layer would form, or last at a process's temperature, isn't tested here. Each reactant and product is at its lowest found, in a cell of its own with the whole layer. But SiH2Cl2* was sought by landing the free molecule, so a lower form may lie behind a barrier. A path may pass through such a form, and the values still count from the given one.", "the_layer_alone_in_rev-vdW-DF2": {"copies_by_their_bonds": {"Si to 2 Rh and 1 Si": 8, "Si to 1 Rh and 1 Si": 7, "Si to 1 Si": 3, "Si to 2 Rh": 1, "Si to 1 Rh and 2 Si": 1}, "contacts_of_bonding_length_between_copies": {"Si–Si": 27}}, "search": "The learned potential PET-MAD began 18 scans and 40 guesses with the bonds half made, and refined the lowest. DFT tried 2 of its lowest paths, and a lower one may exist. Moves between sites are taken to be faster than the step.", "known_errors": ["Against 15 barriers of small molecules on Ru, Rh, Ir and NiAl, derived from measurements (three are those of functionals that match molecular beams, one of them RPBE), the mean absolute error was 0.41 eV (46% of the mean size) in rev-vdW-DF2, 0.50 (55%) in r²SCAN+rVV10, 0.35 (39%) in optB88-vdW and 0.16 (18%) in RPBE. On average rev-vdW-DF2 put the 7 from the gas 0.56 eV (77%) too low, the 5 splittings on the surface 0.29 eV (31%) too low and the 3 recombinations 0.28 eV (22%) too high. In rev-vdW-DF2, 29 differences between them of over 0.2 eV (0.87 on average) were 58% off, and 86% had the right sign. So rev-vdW-DF2 missed our pass mark (0.2 eV and 25%, with differences under 50% off and 85% right in sign). RPBE met it. Trends between faces are barely tested. No measured case had a halogen, a precursor or a large ligand, or was on Mo or a silicide.", "That check is of clean faces. Among spectators only two values were checked, water's binding among O on Ru and CO's barrier to burning among O on Rh (with 0.44 of a layer, against the measured 0.5), and the mean absolute error was 0.18 eV (20% of the mean size) in rev-vdW-DF2, 0.33 (37%) in r²SCAN+rVV10, 0.18 (21%) in optB88-vdW and 0.27 (30%) in RPBE. These are too few for a pass.", "A lower arrangement may exist. A fragment that is no step's reactant has seldom had such a start.", "Of 161 random states and tops on covered faces, a search twice as long from another seed found one lower by over 0.1 eV for 29 (18%), by 1.12 eV at most, and only a higher one for 25. It found one for 1 of the 2 that had none.", "In 14 random cases with no spin in the narrower cells, VASP's r²SCAN+rVV10 gave the saddles' heights over their two ends within 0.008 eV of this program's on average (1.0% of their mean size), and 0.04 eV at worst."], "outcome": "The top is a saddle that was converged on DFT's forces, with a negative curvature along its mode. DFT relaxations from its two sides gave the structures before and after it. Those could stop at 0.05 eV/Å, so either may be a shelf and no true minimum.", "top_above_the_reactants_eV": {"covered": {"rev-vdW-DF2": 0.45, "r²SCAN+rVV10": 0.44, "optB88-vdW": 0.51, "RPBE": 0.63, "range": "0.19 eV, 37% of their mean size (0.07 eV without RPBE)"}, "clean": {"rev-vdW-DF2": -0.01, "r²SCAN+rVV10": -0.02, "optB88-vdW": 0.06, "RPBE": 0.04}}, "top_above_the_free_molecule_eV": {"covered": {"rev-vdW-DF2": 0.03, "r²SCAN+rVV10": 0.02, "optB88-vdW": 0.0, "RPBE": 0.84, "range": "0.84 eV, 378% of their mean size (0.03 eV without RPBE)", "signs": "too near zero to tell"}, "clean": {"rev-vdW-DF2": -0.48, "r²SCAN+rVV10": -0.54, "optB88-vdW": -0.48, "RPBE": 0.26}}, "top_above_the_products_eV": {"covered": {"rev-vdW-DF2": 1.2, "r²SCAN+rVV10": 1.39, "optB88-vdW": 1.25, "RPBE": 1.34, "range": "0.19 eV, 15% of their mean size (0.19 eV without RPBE)"}, "clean": {"rev-vdW-DF2": 1.26, "r²SCAN+rVV10": 1.39, "optB88-vdW": 1.2, "RPBE": 1.07}}, "reaction_energy_eV": {"covered": {"rev-vdW-DF2": -0.75, "r²SCAN+rVV10": -0.95, "optB88-vdW": -0.74, "RPBE": -0.71, "range": "0.24 eV, 30% of their mean size (0.21 eV without RPBE)", "signs": "agree"}, "clean": {"rev-vdW-DF2": -1.27, "r²SCAN+rVV10": -1.41, "optB88-vdW": -1.14, "RPBE": -1.03}}, "rise_of_the_top_from_the_clean_face_eV": {"rev-vdW-DF2": 0.51, "r²SCAN+rVV10": 0.56, "optB88-vdW": 0.48, "RPBE": 0.58, "range": "0.10 eV, 19% of their mean size (0.08 eV without RPBE)", "signs": "agree"}, "rates": {"about": "By transition-state theory, at kT/h over the highest in free energy of the top and the two sides, with no tunnelling, diffusion or count of equivalent paths. Where two fragments meet, a constant is per site, and is to be multiplied by both coverages. The adsorbate's atoms vibrate harmonically on a rigid slab, with imaginary modes and those under 50 cm⁻¹ raised to that, which understates the entropy of what is loosely bound. They leave out the layer's own vibrations and the entropy of its arrangements.", "°C": [200, 300, 400], "forward": {"rev-vdW-DF2_zero_point_change_to_the_top_eV": -0.09, "rev-vdW-DF2_prefactor_over_the_top_at_300_°C_per_s": "1.8e+11", "log10_rate_constant_per_s": {"rev-vdW-DF2": [7.4, 8.1, 8.5], "r²SCAN+rVV10": [7.5, 8.1, 8.6], "optB88-vdW": [6.7, 7.5, 8.1], "RPBE": [5.5, 6.5, 7.2], "range": [2.0, 1.6, 1.4], "range_without_RPBE": [0.8, 0.6, 0.5]}}, "backward": {"rev-vdW-DF2_zero_point_change_to_the_top_eV": -0.06, "rev-vdW-DF2_prefactor_over_the_top_at_300_°C_per_s": "1.3e+12", "log10_rate_constant_per_s": {"rev-vdW-DF2": [-0.1, 2.1, 3.6], "r²SCAN+rVV10": [-2.1, 0.4, 2.2], "optB88-vdW": [-0.6, 1.6, 3.2], "RPBE": [-1.5, 0.9, 2.6], "range": [2.0, 1.7, 1.4], "range_without_RPBE": [2.0, 1.7, 1.4]}}, "from_the_gas": {"about": "Of an ideal gas that is trapped at every collision, and then either leaves or takes this step, on 15 sites a nm².", "collisions_per_site_and_s_at_10_Pa": [8000.0, 7300.0, 6700.0], "log10_chance_per_collision": {"rev-vdW-DF2": [-4.4, -4.3, -4.2], "r²SCAN+rVV10": [-4.3, -4.2, -4.1], "optB88-vdW": [-4.1, -4.0, -4.0], "RPBE": [-13.1, -11.5, -10.3], "range": [9.0, 7.5, 6.3], "range_without_RPBE": [0.3, 0.3, 0.2]}}}, "in_rev-vdW-DF2": {"apart": {"SiH2Cl2*": "no bond to the slab", "SiHCl2*": "Si to 1 Si", "H*": "H to 1 Si"}, "along_the_path": {"before": {"eV_against_the_top_on_the_structures_mesh": -0.42, "parting_Si2–H4_Å": 1.49, "bonded": "no bond to the slab"}, "top": {"eV_against_the_top_on_the_structures_mesh": 0.0, "parting_Si2–H4_Å": 1.7, "bonded": "Si to 1 Si; H to 1 Si"}, "after": {"eV_against_the_top_on_the_structures_mesh": -0.97, "parting_Si2–H4_Å": 3.36, "bonded": "Si to 1 Si; H to 1 Si"}}, "at_the_top": {"bonds_to_the_slab_Å": {"Si2–Si(l)": [2.54], "H4–Si(l)": [1.78]}, "own_bonds_Å": {"Cl1–Si2": 2.12, "Si2–H3": 1.49, "Si2–H4": 1.7, "Si2–Cl5": 2.15}, "bader_charge_e": -0.44, "bader_charges_e": {"Cl1": -0.73, "Si2": 2.18, "H3": -0.62, "H4": -0.54, "Cl5": -0.73}, "work_function_eV": {"the_layer_alone": 4.66, "with_it": 5.06}, "wavenumbers_cm-1": "40i 27 63 92 121 199 216 396 441 506 656 759 808 1094 2126", "structure_Å": "Cl1 0.00 0.00 4.37; Si2 -1.89 0.41 3.50; H3 -2.98 -0.33 4.20; H4 -2.59 1.14 2.13; Cl5 -2.11 2.36 4.39; Si(l) -1.49 -1.38 1.74; Si(l) -3.62 2.12 1.06"}}, "notes": ["SiH2Cl2* is taken as it lands from the gas, with no full bond from its Si to the slab. A form with one may be much lower, and may be the one in which it lands on another face.", "The two faces' tops are bound in unlike ways, so their difference includes a change of path.", "In RPBE the reactant lies above the free molecule at this structure, so barriers and rates from that state mean little there."], "doubts": ["Some of these results are doubtful; see the notes after them."], "notes_on_the_results": {"doubts": ["In rev-vdW-DF2 2 of 5 starts of SiH2Cl2* on the clean face didn't stay as they were. The lowest of those became SiHCl* + Cl* + H*, 1.36 eV below the given state, which may be short-lived.", "In rev-vdW-DF2 4 of 5 starts of SiHCl2* on the clean face didn't stay as they were. The lowest of those became SiHCl* + Cl*, 0.38 eV below the given state, which may be short-lived."]}, "run_times": ["a search for a fragment's layers with the learned potential PET-MAD (132 atoms): 6,828 s on 16 vCPUs (AMD EPYC).", "anneals by molecular dynamics, and relaxations with a learned potential, and not DFT (116 atoms): 104 s on one shared H100.", "relaxations with a learned potential, and not DFT (116 atoms): 1 s on one shared H100.", "rev-vdW-DF2 relaxation of a slab in our DFT code, 5 runs (116 atoms): 104 to 206 s each on 16 vCPUs (AMD EPYC, Intel Xeon).", "rev-vdW-DF2 single point on a slab in our DFT code, with a search for lower electronic states, 4 runs (116 to 121 atoms): 54 to 1,175 s each on 16 vCPUs (AMD EPYC, Intel Xeon).", "a search for a fragment's poses with the learned potential PET-MAD (121 atoms): 593 s on 16 vCPUs (AMD EPYC).", "a search for a step's saddles with the learned potential PET-MAD (121 atoms): 1,402 s on 16 vCPUs (Intel Xeon).", "rev-vdW-DF2 search for a saddle and its ends in our DFT code, with the learned potential PET-MAD choosing the steps (121 atoms): 891 s on 16 vCPUs (AMD EPYC).", "r²SCAN+rVV10 single point on a slab in our DFT code, with a search for lower electronic states, 2 runs (116 to 121 atoms): 153 to 161 s each on 16 vCPUs (AMD EPYC).", "optB88-vdW single point on a slab in our DFT code, with a search for lower electronic states, 2 runs (116 to 121 atoms): 60 to 109 s each on 16 vCPUs (Intel Xeon).", "RPBE single point on a slab in our DFT code, with a search for lower electronic states, 2 runs (116 to 121 atoms): 56 to 109 s each on 16 vCPUs (Intel Xeon).", "rev-vdW-DF2 force constants of an adsorbate by finite differences in our DFT code (121 atoms): 661 s on 16 vCPUs (AMD EPYC)."]}